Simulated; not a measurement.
{"formula": "La2ZrTiIr2", "space_group": "Ibam", "property": "orbital make-up of the electronic states", "method": {"name": "r²SCAN, with Löwdin's projections of the states", "program": "our DFT code", "known_error": "In our tests on 61 crystals, our DFT code and VASP agreed within 0.05 eV on a centre and 1 point on a share nine times in ten, but another choice of orbitals often changes a share by 10 to 60% of itself, and typically moves a centre by 0.1 eV, or by 0.3 for an early metal's d and 0.7 for a metal's p."}, "notes": ["Our DFT code projects the states on free atoms' orbitals, made orthogonal by Löwdin's method, and our own script averages over energy, so counts and shares are approximate.", "A shell's centre is the mean energy of the middle 80% of its filled states, over all its element's atoms, and its marks are the means around their 10% and 90% points. Its count includes its share of the bonds, so a formally empty shell has one too.", "Energies are from the Fermi level, and states are counted down to −12 eV, or −17 for La 5d, Zr 4d and Ti 3d. A shell may have gaps between its marks, so its centre is a mean and needn't be a level. Weight in a distant band can pull a mark far out, and the centre too.", "Densities of states are of both spins, and are converged to about 5%, except beside narrow peaks and in dips. Those at the Fermi level are averaged over about 0.1 eV, so beside a steep edge they take in its tail.", "The rest of the states lies in shells that aren't named, such as most elements' outer s, or in no orbital, as between the atoms. Most metals' empty p shells aren't projected on, so their neighbours' counts and shares take in part of that weight.", "The d shell of La is wide enough to take in part of the neighbours' states, so its weight in the filled states and at the Fermi level can be too high.", "The f shell of La is empty in the free atom, so its count is mixed in from other states, and its weight in the filled states and at the Fermi level depends much on the projection.", "These states are calculated without spin–orbit coupling, which would split Ir 5d."], "values": {"filled_shells": {"La 5d": {"electrons_per_atom": 2.3, "centre_eV": -1.77, "lower_mark_eV": -4.1, "upper_mark_eV": -0.2}, "La 4f": {"electrons_per_atom": 0.2, "centre_eV": -1.81, "lower_mark_eV": -3.6, "upper_mark_eV": -0.1}, "Zr 4d": {"electrons_per_atom": 3.0, "centre_eV": -2.33, "lower_mark_eV": -4.0, "upper_mark_eV": -0.3}, "Ti 3d": {"electrons_per_atom": 2.8, "centre_eV": -2.12, "lower_mark_eV": -3.8, "upper_mark_eV": -0.2}, "Ir 5d": {"electrons_per_atom": 8.0, "centre_eV": -2.99, "lower_mark_eV": -3.7, "upper_mark_eV": -2.1}}, "states_at_the_fermi_level_per_eV_per_atom": 1.04, "mean_states_per_eV_per_atom_in_ranges_from_the_fermi_level": {"−1.5 to 0 eV": 0.81, "−0.3 to 0 eV": 1.15, "0 to 0.3 eV": 0.8, "0 to 1.5 eV": 0.95}, "shares_at_the_fermi_level_percent": {"La 5d": 39, "Ti 3d": 17, "Zr 4d": 14, "Ir 5d": 9, "La 4f": 3, "the rest": 17}, "states_at_the_fermi_level_per_eV_per_atom_of_its_element": {"La 5d": 1.21, "La 4f": 0.11, "Zr 4d": 0.9, "Ti 3d": 1.04, "Ir 5d": 0.29}}, "structure": {"cell": {"a": 6.488, "b": 13.435, "c": 6.518}, "sites": [["La", "8j", 0.2221, 0.3137, 0], ["Zr", "4a", 0, 0, 0.25], ["Ti", "4b", 0.5, 0, 0.25], ["Ir", "8j", 0.2334, 0.5958, 0]], "relaxed_in": "r²SCAN", "starting_structure": "a calculated one from the Alexandria database"}, "ground_state": {"method": "r²SCAN", "program": "our DFT code", "energy_above_hull_meV_per_atom": 22, "magnetic_order": "none"}, "notes_on_the_results": {"notes": ["Within 1.5 eV of the Fermi level the density of states, per eV and atom and averaged over about 0.1 eV, is highest (1.88) at the upper end of that range. Within 1.5 eV of the Fermi level it is lowest (0.47) at the lower end of that range."]}, "run_times": {"this_property": ["Our DFT code, r²SCAN single point with density of states (12 atoms, 6×6×6 k-mesh, 11×11×11 k-mesh for the density of states): 67 s on 16 vCPUs (Intel Xeon)."]}}